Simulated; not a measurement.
{"formula": "LuFe2", "space_group": "P6_3/mmc", "property": "relaxed structure and formation energy", "method": {"name": "r²SCAN", "program": "dft", "known_error": "On magnetic metals in our tests, it missed measured formation enthalpies by 0.08 eV per atom and volumes by 2% on average. Its competing phases and elements may have used any of our builds. Put on one zero, their energies agreed within 0.13 meV per atom in nine of ten, but about one magnetic run in fifty ended in another state."}, "notes": ["A learned potential took the relaxation's first steps, and DFT finished it. No distortion of lower symmetry was looked for, except any that an order of spins or orbitals brings, so the crystal may be unstable against one.", "The hull is built from a list of measured and predicted phases of these elements, in the same method. Most of those were relaxed by a learned potential and then loosely by DFT, which in a few left the potential's cell as it was.", "In our tests the cohesive energies of 22 transition metals missed by 0.4 eV per atom on average, and a compound carries its elements' errors in proportion.", "The states at the Fermi level are averaged over about 0.1 eV.", "A label such as Fe1 counts that element's sites, in the structure's order.", "The formation energy is relative to hcp Lu (ferromagnetic in r²SCAN, unlike the real metal; the moments lower that metal by about 25 meV per Lu atom) and ferromagnetic bcc Fe.", "The relaxed crystal is itself among the listed phases, one from the Materials Project.", "r²SCAN puts the magnetic metals Cr, Fe and Co too low in energy beside many of their compounds, so one that has been made can seem unstable, most of all where that element is among its competing phases. In our tests, the formation energies of CoSb, Co₂P, Zr₂Co, HfCo₂, FeGe, FeSi and Cr₃Si lay about 0.1 to 0.2 eV per atom above measured ones, but those of Pt's alloys with Cr or Fe (CrPt₃, FePt, FePt₃ and Fe₃Pt) lay about as far below.", "r²SCAN can give a metal moments that are too large, or that the real one lacks, and can choose the wrong order."], "values": {"formation_energy_eV_per_atom": -0.042, "energy_above_hull_meV_per_atom": 20, "cohesive_energy_eV_per_atom": 4.6, "band_gap_eV": 0.0, "states_at_fermi_level_per_eV_per_atom": 0.97, "unenhanced_sommerfeld_coefficient_mJ_per_K2_per_mol_of_atoms": 2.29, "density_g_per_cm3": 10.06, "volume_Å3_per_atom": 15.77, "magnetic_order": "ferromagnetic", "kind_of_order_is_decided_in_this_method": true, "net_moment_μB_per_formula_unit": 3.83, "dimensions_of_bonding": 3, "is_polar": false, "nearest_neighbours_Å": {"Fe–Fe": 2.52, "Lu–Fe": 3.0}, "neighbours": {"Lu": "12 Fe (9 at 3.00 and 3 at 3.01 Å) and 4 Lu (1 at 3.12 and 3 at 3.14 Å)", "Fe1": "6 Fe at 2.54 Å and 6 Lu at 3.00 Å [icosahedron]", "Fe2": "6 Fe (2 at 2.52, 2 at 2.54 and 2 at 2.60 Å) and 6 Lu (4 at 3.00 and 2 at 3.01 Å) [icosahedron]"}, "lowest_mixture_of_other_formulas": [{"formula": "Lu6Fe23", "space_group": "Fm-3m", "share_of_atoms": 0.841, "formation_energy_eV_per_atom": -0.074, "structure_is_from": "the Materials Project"}, {"formula": "Lu", "share_of_atoms": 0.159}], "energy_above_that_mixture_meV_per_atom": 20}, "measured": ["Measured on LuFe2 (Fd-3m): saturation moment per atom 1 μB (upper end of the range 2.85-3.00 quoted from two earlier measurements).", "Measured on LuFe2 (Fd-3m): saturation moment per atom 0.99 μB (4.2 K, saturation magnetization).", "Measured on LuFe2 (Fd-3m): saturation moment per atom 0.95 μB (lower end of the range 2.85-3.00 quoted from two earlier measurements)."], "structure": {"cell": {"a": 5.119, "c": 8.338}, "sites": [["Lu", "4f", "1/3", "2/3", 0.0631], ["Fe", "2a", 0, 0, 0], ["Fe", "6h", 0.8359, 0.6718, 0.25]], "relaxed_in": "r²SCAN", "before_relaxation": {"source": "a calculated one from the Materials Project", "space_group": "P6_3/mmc", "cell": {"a": 5.064, "c": 8.241}, "sites": [["Lu", "4f", "1/3", "2/3", 0.0623], ["Fe", "2a", 0, 0, 0], ["Fe", "6h", 0.8331, 0.6662, 0.25]]}}, "notes_on_the_results": {"notes": ["Another structure of this formula, one from the Materials Project in space group Fd-3m, lies 15 meV per atom below the crystal. That structure has a formation energy of −0.057 eV per atom and 15.7 Å³ per atom, and is listed with 6 atoms in its primitive cell. On its own mesh of k-points, that structure's gap is zero in r²SCAN. The Materials Project or the COD lists a sample in that space group."]}, "run_times": {"relaxation_and_ground_state": ["r²SCAN single point, 3 runs (12 atoms, spin-polarised): from 34 s (75 k-points) to 59 s (320 k-points, light settings) on 4 vCPUs, summing to 2.2 min.", "r²SCAN relaxation, 4 runs (spin-polarised): from 34 s (12 atoms, 320 k-points, 7 steps) to 5.0 min (24 atoms, 90 k-points, 6 steps) on 4 vCPUs, summing to 10 min.", "r²SCAN relaxation (12 atoms, 320 k-points, spin-polarised, 8 steps): 41 s on 16 vCPUs (AMD EPYC).", "r²SCAN single point, 9 runs: from 9 s (12 atoms, 320 k-points, light settings) to 2.9 min (12 atoms, 320 k-points, spin-polarised, light settings) on 4 vCPUs, summing to 8.0 min.", "r²SCAN single point, 3 runs (24 atoms, spin-polarised): from 19 s (160 k-points, light settings) to 57 s (300 k-points) on 16 vCPUs (AMD EPYC), summing to 1.8 min.", "r²SCAN single point with band energies (12 atoms, 600 k-points, bands at 125 k-points, spin-polarised): 96 s on 4 vCPUs (Intel Xeon Platinum 8488C).", "Together these used 2.1 vCPU-hours."]}}